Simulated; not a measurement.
{"material": "Co(0001) on CeO₂(111) (fluorite structure)", "family": "metal films on oxides and halides", "design": {"metal": "Co(0001)", "substrate": "CeO2(111)"}, "interface": "Co(0001) on CeO₂(111) (fluorite structure)", "metal_structure": "hcp", "model": "A clean film on a clean face, at 0 K. It is strained to a common cell with at least six of its atoms to a layer, and never to a smaller one or a multiple of that, even where the two lattices match, so it usually meets the face at many different sites. The work of adhesion is the work to part them, or twice the metal's surface energy if that is less. The contact angle follows from it by the Young–Dupré equation.", "method": "r²SCAN+rVV10 with PAW at 450 eV, in the DFT code. The learned potential PET-MAD searched for the face's reconstruction and the film's placing, and DFT relaxed the lowest that it found, with the ceramic's lower half held and the film's outer layers rigid. There is no dipole correction. Each material's crystal and surface energy, and an insulator's band edges, were calculated once beforehand, and aren't among this design's timed runs.", "check_against_measurements": {"summary": "The work of adhesion was compared with published wetting, mostly read at second hand (Harding 1970, Ogino 1973, Li 1992, Gladkikh 2015, and others). Nearly all is of liquid drops, whose works were divided by 0.78, the median ratio of the liquids' measured tensions to the calculated surface energies. On 46 pairs, changes were 0.73 J/m² off, against 0.84 for predicting none, but changes of substrate alone were no better than predicting none, and Fe, Co and Ni on silica came out about 1 J/m² too low. So the least change is supported only for a change of metal. A single contact angle, fitted to all pairs, does better, at 0.60. Pairs that reacted in the laboratory were left out, though some are allowed here, such as Ti on MgO. The angle was not scored, and the height and the barrier are unchecked. Three pairs that were found later, on Y₂O₃ and BaTiO₃, were missed by 0.4 to 0.6 J/m², and leave those figures nearly as they are. Only 16 of the listed crystals were compared, so the rest are unchecked, as are films of Sb, Bi and compounds.", "properties": {"work of adhesion": {"bar": "missed, with an error in a change of 0.73 J/m² where at most 0.45 was allowed, and 73% of signs right where 80% were needed", "least_change_taken_as_resolved": "0.8 J/m²"}}, "failed": {"a work of adhesion's change between two substrates": "an error in a change of 0.68 J/m², against a bar of 0.45 and 0.60 for predicting no change"}}, "warnings": ["A barrier below about 1 eV may be no barrier at all, since r²SCAN's Fermi level stops near its own conduction edge, which lies up to 0.8 eV below HSE06's.", "The pair was screened for reactions by a potential with no spin, which can miss this metal's.", "There is no Hubbard U, and no spin unless the metal is a magnet, so electrons that pass to the oxide's cations are poorly described."], "work_of_adhesion_J_per_m2": 1.86, "work_to_part_J_per_m2": 1.86, "work_to_part_before_sides_relax_J_per_m2": 2.91, "work_to_part_by_PET_MAD_J_per_m2": 2.24, "contact_angle_degrees": 106, "metal_surface_energy_J_per_m2": 2.55, "ceramic_surface_energy_mean_of_both_faces_J_per_m2": 1.06, "first_layer_above_highest_ceramic_atom_angstrom": 1.46, "first_layer_to_nearest_ceramic_atom": {"Co–O": {"least_angstrom": 1.91, "mean_angstrom": 2.03}, "Co–Ce": {"least_angstrom": 2.97, "mean_angstrom": 3.15}}, "in_the_top_angstrom_of_a_cell_of_the_bare_face": "1 O and 1 Ce", "area_angstrom2": 38.2, "film_principal_strains": [0.0182, 0.0182], "angle_as_laid_between_film_shortest_in_plane_bond_and_face_shortest_repeat_degrees": 10.9, "k_mesh": [5, 5, 1], "electron_barrier_with_HSE06_edges_eV": 0.83, "ceramic_HSE06_gap_on_its_mesh_eV": 3.7, "barrier_range_over_the_middle_atoms_eV": 0.39, "barrier_definition": "The bulk's HSE06 conduction edge, lined up on the electrostatic potential at the slab's middle atoms, less the slab's r²SCAN+rVV10 Fermi level. The range is the span of those atoms' line-ups. That span is between single sites of a thin, relaxed slab, and isn't the mean's error. In 173 test designs the innermost atoms alone moved the mean by at most about 0.25 eV.", "bulk_HSE06_and_r2SCAN_edges_seconds_on_16_CPUs": 5, "structure_relaxed_by_PET_MAD": {"cell_angstrom": [[0.0, 6.639, 0.0], [-5.75, -3.32, 0.0], [0.0, 0.0, 26.506]], "elements": ["O", "O", "O", "Ce", "Ce", "Ce", "O", "O", "O", "O", "O", "O", "Ce", "Ce", "Ce", "O", "O", "O", "O", "O", "O", "Ce", "Ce", "Ce", "O", "O", "O", "Co", "Co", "Co", "Co", "Co", "Co", "Co", "Co", "Co", "Co", "Co", "Co", "Co", "Co", "Co", "Co", "Co", "Co", "Co", "Co", "Co", "Co", "Co", "Co", "Co", "Co", "Co", "Co"], "positions_angstrom": [[-0.001, 2.213, 5.5], [-3.835, 2.213, 5.5], [-1.918, -1.107, 5.5], [-1.918, 1.107, 6.263], [-0.002, 4.426, 6.263], [-3.835, -2.213, 6.263], [-3.834, -0.0, 7.05], [-1.918, 3.319, 7.05], [-0.001, -0.0, 7.05], [-1.918, 1.106, 8.576], [-0.001, 4.426, 8.576], [-3.834, -2.214, 8.576], [-3.833, 0.0, 9.373], [-1.917, 3.32, 9.373], [0.0, 0.0, 9.373], [-0.003, 2.255, 10.226], [-3.866, 2.188, 10.226], [-1.876, 5.514, 10.227], [-3.769, -0.048, 11.856], [-1.99, 3.286, 11.858], [0.011, 0.077, 11.856], [-0.002, 2.258, 12.527], [-3.874, 2.189, 12.526], [-1.877, -1.129, 12.527], [-1.914, 1.103, 13.828], [-0.0, 4.424, 13.257], [-3.834, -2.212, 13.86], [-6.616, 3.491, 15.19], [-2.497, 4.869, 15.198], [-4.885, 5.36, 15.198], [-1.628, 9.118, 15.188], [-3.247, 7.307, 15.187], [-5.752, 7.746, 15.115], [-4.114, 3.048, 15.197], [-5.224, 3.946, 17.114], [-6.832, 2.045, 17.041], [-3.552, 5.871, 17.115], [-6.021, 6.339, 17.04], [-1.917, 7.743, 17.155], [-4.395, 8.214, 17.041], [-2.722, 3.461, 17.115], [-6.57, 3.476, 19.002], [-2.463, 4.899, 19.002], [-4.928, 5.374, 19.002], [-1.642, 9.167, 19.002], [-3.285, 7.27, 19.002], [-5.749, 7.745, 19.002], [-4.106, 3.002, 19.002], [-5.201, 3.951, 21.006], [-6.844, 2.054, 21.006], [-3.558, 5.848, 21.006], [-6.023, 6.322, 21.006], [-1.916, 7.745, 21.006], [-4.38, 8.219, 21.006], [-2.737, 3.476, 21.006]]}, "structure_relaxed_by_DFT": {"cell_angstrom": [[0.0, 6.639, 0.0], [-5.75, -3.32, 0.0], [0.0, 0.0, 26.506]], "elements": ["O", "O", "O", "Ce", "Ce", "Ce", "O", "O", "O", "O", "O", "O", "Ce", "Ce", "Ce", "O", "O", "O", "O", "O", "O", "Ce", "Ce", "Ce", "O", "O", "O", "Co", "Co", "Co", "Co", "Co", "Co", "Co", "Co", "Co", "Co", "Co", "Co", "Co", "Co", "Co", "Co", "Co", "Co", "Co", "Co", "Co", "Co", "Co", "Co", "Co", "Co", "Co", "Co"], "positions_angstrom": [[-0.001, 2.213, 5.5], [-3.835, 2.213, 5.5], [-1.918, -1.107, 5.5], [-1.918, 1.107, 6.263], [-0.002, 4.426, 6.263], [-3.835, -2.213, 6.263], [-3.834, -0.0, 7.05], [-1.918, 3.319, 7.05], [-0.001, -0.0, 7.05], [-1.918, 1.106, 8.576], [-0.001, 4.426, 8.576], [-3.834, -2.214, 8.576], [-3.833, 0.0, 9.373], [-1.917, 3.32, 9.373], [0.0, 0.0, 9.373], [-0.002, 2.245, 10.223], [-3.86, 2.196, 10.223], [-1.888, 5.519, 10.223], [-3.771, -0.034, 11.838], [-1.978, 3.286, 11.839], [0.002, 0.072, 11.839], [-0.007, 2.256, 12.499], [-3.863, 2.187, 12.498], [-1.876, -1.118, 12.499], [-1.914, 1.109, 13.819], [0.001, 4.428, 13.252], [-3.829, -2.209, 13.83], [-6.615, 3.468, 15.308], [-2.499, 4.845, 15.325], [-4.852, 5.375, 15.324], [-1.601, 9.138, 15.308], [-3.268, 7.326, 15.308], [-5.744, 7.75, 15.166], [-4.134, 3.072, 15.325], [-5.215, 3.963, 17.245], [-6.832, 2.042, 17.199], [-3.539, 5.869, 17.245], [-6.005, 6.344, 17.199], [-1.91, 7.752, 17.253], [-4.394, 8.228, 17.199], [-2.727, 3.464, 17.246], [-6.565, 3.483, 19.253], [-2.458, 4.906, 19.253], [-4.922, 5.38, 19.253], [-1.637, 9.174, 19.253], [-3.28, 7.277, 19.253], [-5.744, 7.751, 19.253], [-4.101, 3.009, 19.253], [-5.196, 3.957, 21.257], [-6.839, 2.06, 21.257], [-3.553, 5.854, 21.257], [-6.018, 6.329, 21.257], [-1.91, 7.751, 21.257], [-4.375, 8.226, 21.257], [-2.732, 3.483, 21.257]]}, "notes_on_the_results": {"warnings": ["The ceramic's highest atom, from which the height is taken, is one O that stands 0.59 Å higher than the top of the bare face. It needn't have risen alone."]}, "run_times": ["search of a film's placings with PET-MAD (55 atoms): 72 s on 16 vCPUs (AMD EPYC).", "r²SCAN+rVV10 relaxation of a slab, 3 runs (27 to 55 atoms): 133 to 4,327 s each on 16 vCPUs (AMD EPYC, Intel Xeon).", "r²SCAN+rVV10 relaxation of a slab, 2 runs (28 atoms): 155 to 304 s each on 16 vCPUs (AMD EPYC, Intel Xeon).", "r²SCAN+rVV10 levels of a slab (55 atoms): 1,423 s on 16 vCPUs (Intel Xeon)."]}